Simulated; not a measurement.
{"step": "CCHCCHCHCHCO* → CHCHCHCCHC* + CO*", "face": "Rh(111)", "about": "Part of a network of reactions for the thermal atomic layer deposition of Rh on itself. The slab was cut from the crystal at rev-vdW-DF2's lattice (a = 3.811 Å), and is 6.6 Å thick, with its lowest 50% of atoms held. In rev-vdW-DF2's tests of this slab with Cl, CO and an adatom, a finer k-mesh than the energies' moved an energy of adsorption by up to 0.01 eV (0.6%), a wider cell (where the site was the same) by 0.04 eV (2.1%), and more held layers by 0.06 eV (3.0%), where the percentages are of those energies' mean size. The clean slab has no moment in rev-vdW-DF2, but r²SCAN+rVV10 has a magnetic state that is 3 meV an atom lower, which isn't used.", "method": "Plane-wave PAW DFT in our DFT code. rev-vdW-DF2 made the structures and vibrations, from starts that learned potentials proposed, and r²SCAN+rVV10, optB88-vdW and RPBE are single points on those structures. optB88-vdW is close kin to rev-vdW-DF2, so their agreement shows little, and RPBE has no dispersion, so it binds large fragments too weakly. A star marks what is adsorbed. Each fragment is alone in its cell on a clean face, where a film that grows is crowded and rough. Energies are electronic, with no zero-point energy unless they say so. The slab is Rh64, with its lowest 32 atoms held, in a cell of 1.01 nm² by 22.5 Å, with a dipole correction. Its k-mesh is 2×2 shifted for structures and 3×3 shifted for energies, which are extrapolated from a Gaussian smearing of 0.2 eV. Each energy had a search for lower electronic states. rev-vdW-DF2's also tested for a magnet, and the other methods have spin only where it found one. Wavenumbers are with the slab held still, so by the reduced mass the stretch of a bond to one of its atoms is too low, by up to about half where that atom is much the lighter. Reactants and products are each at their lowest found, and apart, from runs that aren't among those timed here. Atoms count as bonded within 1.22 times the sum of their covalent radii plus 0.1 Å, and hollows of different stacking aren't told apart.", "search": "The learned potential PET-MAD began 18 scans and 40 guesses with the bonds half made, and refined the lowest, which it also tried at 24 other places. Another learned potential climbed from 32 copies of the lowest tops. DFT tried 2 of the lowest paths, and a lower one may exist. Moves between sites and conformers are taken to be faster than the step. One calculator jumped between all these structures, which is the likely cause of any warning on its trajectory's energy.", "known_errors": ["Against 15 barriers of small molecules on Ru, Rh, Ir and NiAl, derived from measurements (three are those of functionals that match molecular beams, one of them RPBE), the mean absolute error was 0.41 eV (46% of the mean size) in rev-vdW-DF2, 0.50 (55%) in r²SCAN+rVV10, 0.35 (39%) in optB88-vdW and 0.16 (18%) in RPBE. On average rev-vdW-DF2 put the 7 from the gas 0.56 eV (77%) too low, the 5 splittings on the surface 0.29 eV (31%) too low and the 3 recombinations 0.28 eV (22%) too high. In rev-vdW-DF2, 29 differences between them of over 0.2 eV (0.87 on average) were 58% off, and 86% had the right sign. So rev-vdW-DF2 missed our pass mark (0.2 eV and 25%, with differences under 50% off and 85% right in sign). RPBE met it. Trends between faces are barely tested. No measured case had a halogen, a precursor or a large ligand, or was on Mo or a silicide.", "A random 162 steps were searched again on PET-MAD alone, about three times as hard and from another seed. In rev-vdW-DF2 its top was over 0.1 eV lower (about 14% of a typical barrier) in 24, and that much higher in 11. Only 10 of the lower ones were converged saddles that lead to the products, and those were at most 0.5 eV lower.", "As a test of the program alone, VASP made r²SCAN+rVV10 single points on the same structures for 1099 steps of smaller fragments without spin. Its barriers differed from our DFT code's by a mean 0.004 eV (0.6% of their mean size), and by at most 0.03."], "outcome": "The top is a saddle that was converged on DFT's forces, with a negative curvature along its mode. DFT relaxations from its two sides gave the structures before and after it. Those could stop at 0.05 eV/Å, so either may be a shelf and no true minimum.", "top_above_the_reactants_eV": {"rev-vdW-DF2": 0.75, "r²SCAN+rVV10": 0.83, "optB88-vdW": 0.74, "RPBE": 0.54, "range": "0.29 eV, 41% of their mean size (0.09 eV without RPBE)"}, "reaction_energy_eV": {"rev-vdW-DF2": -0.47, "r²SCAN+rVV10": -0.46, "optB88-vdW": -0.41, "RPBE": -0.6, "range": "0.19 eV, 39% of their mean size (0.06 eV without RPBE)", "signs": "agree"}, "rates": {"about": "By transition-state theory, at kT/h over the highest in free energy of the top and the two sides, with no tunnelling, diffusion or count of equivalent paths. Where two fragments meet, a constant is per site, and is to be multiplied by both coverages. The adsorbate's atoms vibrate harmonically on a rigid slab, with imaginary modes and those under 50 cm⁻¹ raised to that, which understates the entropy of what is loosely bound.", "°C": [200, 300, 400], "forward": {"rev-vdW-DF2_zero_point_change_to_the_top_eV": -0.09, "rev-vdW-DF2_prefactor_over_the_top_at_300_°C_per_s": "3.3e+13", "log10_rate_constant_per_s": {"rev-vdW-DF2": [6.4, 7.8, 8.7], "r²SCAN+rVV10": [5.6, 7.0, 8.1], "optB88-vdW": [6.6, 7.8, 8.8], "RPBE": [8.6, 9.5, 10.2], "range": [3.0, 2.5, 2.1], "range_without_RPBE": [1.0, 0.8, 0.7]}}, "backward": {"rev-vdW-DF2_zero_point_change_to_the_top_eV": 0.03, "rev-vdW-DF2_prefactor_over_the_top_at_300_°C_per_s": "6.1e+12", "log10_rate_constant_per_s": {"rev-vdW-DF2": [-0.5, 1.8, 3.4], "r²SCAN+rVV10": [-1.3, 1.1, 2.9], "optB88-vdW": [0.3, 2.4, 4.0], "RPBE": [0.3, 2.5, 4.0], "range": [1.6, 1.4, 1.1], "range_without_RPBE": [1.6, 1.3, 1.1]}}}, "in_rev-vdW-DF2": {"apart": {"CCHCCHCHCHCO*": "C to 3 Rh (×2); C to 1 Rh (×4); C to 2 Rh; O to 1 Rh", "CHCHCHCCHC*": "C to 3 Rh (×2); C to 1 Rh (×3); C to 2 Rh", "CO*": "C to 3 Rh"}, "along_the_path": {"before": {"eV_against_the_top_on_the_structures_mesh": -0.4, "parting_C9–C11_Å": 1.5, "bonded": "C to 3 Rh (×2); C to 1 Rh (×5)"}, "top": {"eV_against_the_top_on_the_structures_mesh": 0.0, "parting_C9–C11_Å": 1.81, "bonded": "C to 3 Rh (×2); C to 1 Rh (×4); C to 2 Rh"}, "after": {"eV_against_the_top_on_the_structures_mesh": -1.15, "parting_C9–C11_Å": 3.0, "bonded": "C to 3 Rh (×3); C to 1 Rh (×3); C to 2 Rh"}}, "at_the_top": {"bonds_to_the_slab_Å": {"C1–Rh(s)": [1.95, 2.0, 2.06], "C2–Rh(s)": [2.17], "C4–Rh(s)": [2.02, 2.3, 2.51], "C5–Rh(s)": [2.13], "C7–Rh(s)": [2.14], "C9–Rh(s)": [2.16, 2.19], "C11–Rh(s)": [1.85]}, "own_bonds_Å": {"C1–C2": 1.44, "C2–C4": 1.45, "C4–C5": 1.45, "C5–C7": 1.49, "C7–C9": 1.43, "C9–C11": 1.81, "C11–O12": 1.17}, "bader_charge_e": -0.75, "bader_charges_e": {"C1": -0.33, "C2": -0.05, "C4": -0.18, "C5": -0.07, "C7": -0.04, "C9": -0.2, "C11": 0.96, "O12": -1.08}, "work_function_eV": {"clean": 5.43, "with_it": 4.87}, "d_band_centre_of_the_bonded_atoms_when_clean_eV": -1.77, "largest_move_of_a_slab_atom_Å": 0.29, "wavenumbers_cm-1": "416i 61 133 192 253 307 348 389 405 424 437 447 471 495 523 541 550 639 755 823 842 912 946 1048 1104 1108 1150 1182 1254 1301 1335 1870 2937 2986 3010 3011", "structure_Å": "C1 0.00 0.00 1.30; C2 -0.86 0.83 2.10; H3 -1.44 0.44 2.95; C4 -1.01 2.20 1.66; C5 -2.07 3.11 2.05; H6 -2.85 2.75 2.75; C7 -1.72 4.55 2.14; H8 -0.85 4.81 2.76; C9 -2.67 5.59 1.87; H10 -2.58 6.55 2.39; C11 -4.41 5.12 2.10; O12 -4.88 4.91 3.15; Rh(s) -0.08 -1.65 0.18; Rh(s) -1.50 0.64 0.04; Rh(s) 1.37 0.61 0.06; Rh(s) -2.78 2.96 0.04; Rh(s) 0.00 2.95 0.08; Rh(s) -1.38 5.31 0.16; Rh(s) -4.14 5.35 0.28"}}, "run_times": ["a search for a fragment's poses with the learned potential PET-MAD (76 atoms): 616 s on 16 vCPUs (AMD EPYC).", "a search for a step's saddles with the learned potential PET-MAD (76 atoms): 762 s on 16 vCPUs (Intel Xeon).", "rev-vdW-DF2 search for a saddle and its ends in our DFT code, with the learned potential PET-MAD choosing the steps (76 atoms): 967 s on 16 vCPUs (Intel Xeon).", "rev-vdW-DF2 relaxation of a slab in our DFT code (64 atoms): 27 s on 16 vCPUs (AMD EPYC).", "rev-vdW-DF2 single point on a slab in our DFT code, with a search for lower electronic states, 3 runs (64 to 76 atoms): 21 to 255 s each on 16 vCPUs (AMD EPYC).", "r²SCAN+rVV10 single point on a slab in our DFT code, with a search for lower electronic states, 2 runs (64 to 76 atoms): 103 to 238 s each on 16 vCPUs (AMD EPYC, Intel Xeon).", "optB88-vdW single point on a slab in our DFT code, with a search for lower electronic states, 2 runs (64 to 76 atoms): 43 to 141 s each on 16 vCPUs (AMD EPYC, Intel Xeon).", "RPBE single point on a slab in our DFT code, with a search for lower electronic states, 2 runs (64 to 76 atoms): 26 to 49 s each on 16 vCPUs (AMD EPYC).", "searches for saddles and their ends with a learned potential, and not DFT (76 atoms): 14 s on one shared H100.", "rev-vdW-DF2 force constants of an adsorbate by finite differences in our DFT code, 2 runs (76 atoms): 511 to 1,186 s each on 16 vCPUs (AMD EPYC, Intel Xeon)."]}